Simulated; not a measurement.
{"formula": "C3H9Cl3MnN2O2", "space_group": "Pca2_1", "property": "altermagnetism and spin splitting", "method": {"name": "r²SCAN+U+rVV10 (U = 1.7 eV on Mn)", "program": "dft", "known_error": "Its classing of a given order agreed with a second analysis for all 137 antiferromagnets in our tests, and r²SCAN overstated the largest splitting by 40% in the one metal that we set against photoemission (Yang et al., arXiv:2405.12575)."}, "notes": ["These values belong to the calculated collinear order, which may well not be the real one, and another order would have others.", "The remaining notes are on the crystal's structure and ground state.", "In our tests on oxides of divalent Mn or Ni, the gap in r²SCAN with a U was mostly too narrow, by up to 1.8 eV.", "r²SCAN+U+rVV10 can choose the wrong magnetic order, or give one to a crystal that really has none."], "caution": "Some of these results are doubtful; see the notes after them.", "values": {"is_altermagnet": true, "largest_spin_moment_within_a_sphere_μB": 4.27, "wave_type": "d", "mean_splitting_in_the_top_1_eV_of_filled_states_eV": 0.002, "mean_splitting_in_the_bottom_1_eV_of_empty_states_eV": 0.004, "largest_splitting_in_those_filled_states_eV": 0.008, "is_clearly_below_other_sorts_of_order": false, "best_other_order_less_best_altermagnet_meV_per_magnetic_atom": 0.0}, "structure": {"cell": {"a": 11.466, "b": 9.199, "c": 9.003}, "sites": [["N", "4a", 0.0391, 0.058, 0], ["N", "4a", 0.1176, 0.8587, 0.072], ["H", "4a", -0.017, 0.1304, 0.9508], ["H", "4a", 0.0331, 0.1485, 0.4317], ["H", "4a", 0.1264, 0.6643, 0.6477], ["H", "4a", 0.13, 0.7495, 0.0859], ["H", "4a", 0.1424, 0.3503, 0.5102], ["H", "4a", 0.1553, 0.2078, 0.1076], ["H", "4a", 0.1887, 0.6606, 0.8019], ["H", "4a", 0.2031, 0.3474, 0.354], ["H", "4a", 0.2571, 0.9491, 0.2025], ["Mn", "4a", 0.0023, 0.5176, 0.3266], ["C", "4a", 0.0312, 0.9141, 0.9917], ["C", "4a", 0.1326, 0.096, 0.0873], ["C", "4a", 0.1825, 0.9694, 0.133], ["O", "4a", 0.1119, 0.6608, 0.7548], ["O", "4a", 0.1268, 0.3528, 0.4031], ["Cl", "4a", 0.103, 0.5038, 0.0757], ["Cl", "4a", 0.1374, 0.2919, 0.7423], ["Cl", "4a", 0.1473, 0.7084, 0.4138]], "relaxed_in": "r²SCAN+U+rVV10 (U = 1.7 eV on Mn)", "starting_structure": "a measured one from the Crystallography Open Database"}, "ground_state": {"method": "r²SCAN+U+rVV10", "program": "dft", "energy_above_hull_meV_per_atom": 128, "magnetic_order": "antiferromagnetic"}, "notes_on_the_results": {"notes": ["In the calculated order, spins are opposed in all of the Mn–Mn pairs at 4.51 Å and in all at 5.74 Å. The real crystal's pattern can be another.", "It is an altermagnet, of d-wave type. No translation or inversion takes one spin's atoms to the other's, but a twofold screw rotation does. So the two spins' bands are split, with a sign that changes across two surfaces through Γ. Of the orders that were searched, the best that isn't an altermagnet lies within 0.5 meV per Mn of it, which is too close to rank. That compares the best order of each sort on the structure and k-points of the search's rougher runs, and so leaves out what each gains by relaxing. The two oppose about the same shares of the near pairs of spins, so a list of orders by those shares may show them as one. An order that alternates from cell to cell is no altermagnet. For each of the 7 distinct ways to double the cell, the one that is most like this order was also run, with no atom moved from this order's own relaxed structure. The lowest of those, which alternates across the (010) planes, lies within 0.5 meV per Mn of it, which is too close to rank. The energy that is given for the best other order counts the lowest of the doubled cells too.", "The splittings leave out spin–orbit coupling, and are between each band and the same band of the other spin at its k-point. A mean splitting is over a mesh of 251 k-points that is skewed to keep off the planes where symmetry allows no splitting. The largest splitting found in the top 1 eV of the filled states is 0.008 eV, between −0.21 and −0.20 eV from the valence top, at a point near k = (0, 0.26, 0.35). Bands are paired in order of energy, which understates a splitting where they cross. Here k is in the reciprocal axes of the conventional cell."]}, "run_times": {"this_property": ["r²SCAN+U+rVV10 single point with band energies (80 atoms, 54 k-points, bands at 125 k-points, spin-polarised): 5.3 min on 16 vCPUs (AMD EPYC).", "r²SCAN+U+rVV10 single point, 8 runs (spin-polarised): from 55 s (80 atoms, 32 k-points) to 2.1 min (160 atoms, 16 k-points) on 16 vCPUs (AMD EPYC), summing to 12 min.", "Together these used 4.6 vCPU-hours."]}}